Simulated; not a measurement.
{"formula": "PtAuZn6", "space_group": "C2/m", "property": "relaxed structure and formation energy", "method": {"name": "r²SCAN", "program": "dft", "known_error": "On alloys and other crystals with few anions or none in our tests, it missed measured formation enthalpies by 0.05 eV per atom and volumes by 1.5% on average. Its competing phases and elements may have used any of our builds. Put on one zero, their energies agreed within 0.13 meV per atom in nine of ten, but about one magnetic run in fifty ended in another state."}, "notes": ["A learned potential took the relaxation's first steps, and DFT finished it. No distortion of lower symmetry was looked for, except any that an order of spins or orbitals brings, so the crystal may be unstable against one.", "The values with spin–orbit coupling rest on a further run, with no atom moved. All the others leave it out.", "The hull is built from a list of measured and predicted phases of these elements, in the same method. Most of those were relaxed by a learned potential and then loosely by DFT, which in a few left the potential's cell as it was.", "In our tests the cohesive energies of 22 transition metals missed by 0.4 eV per atom on average, and a compound carries its elements' errors in proportion.", "The states at the Fermi level are averaged over about 0.1 eV.", "A label such as Zn1 counts that element's sites, in the structure's order.", "The formation energy is relative to fcc Pt, fcc Au and hcp Zn.", "Our list of phases has no other structure of this formula, so none was compared."], "structure": {"cell": {"a": 11.78, "b": 4.574, "c": 4.804, "beta": 114.19}, "sites": [["Pt", "2a", 0, 0, 0], ["Au", "2d", 0, 0.5, 0.5], ["Zn", "4i", 0.1269, 0, 0.5919], ["Zn", "4i", 0.245, 0, 0.1845], ["Zn", "4i", 0.3743, 0, 0.8465]], "relaxed_in": "r²SCAN", "before_relaxation": {"source": "a calculated one from the Alexandria database", "space_group": "C2/m", "cell": {"a": 11.921, "b": 4.688, "c": 4.8, "beta": 113.72}, "sites": [["Pt", "2a", 0, 0, 0], ["Au", "2d", 0, 0.5, 0.5], ["Zn", "4i", 0.1258, 0, 0.609], ["Zn", "4i", 0.2447, 0, 0.217], ["Zn", "4i", 0.3746, 0, 0.8618]]}}, "values": {"formation_energy_eV_per_atom": -0.228, "energy_above_hull_meV_per_atom": 83, "cohesive_energy_eV_per_atom": 2.47, "band_gap_eV": 0.0, "states_at_fermi_level_per_eV_per_atom": 0.24, "unenhanced_sommerfeld_coefficient_mJ_per_K2_per_mol_of_atoms": 0.57, "density_g_per_cm3": 11.03, "volume_Å3_per_atom": 14.76, "magnetic_order": "none", "formation_energy_with_spin_orbit_eV_per_atom": -0.221, "band_gap_with_spin_orbit_eV": 0.0, "states_at_fermi_level_with_spin_orbit_per_eV_per_atom": 0.24, "dimensions_of_bonding": 3, "is_polar": false, "nearest_neighbours_Å": {"Pt–Zn": 2.61, "Zn–Zn": 2.61, "Au–Zn": 2.64}, "neighbours": {"Pt": "10 Zn at 2.61 to 2.91 Å", "Au": "10 Zn at 2.64 to 2.87 Å", "Zn1": "8 Zn at 2.61 to 3.10 Å, 2 Pt at 2.61 and 2.91 Å and 2 Au at 2.67 Å", "Zn2": "10 Zn at 2.61 to 2.93 Å, 1 Pt at 2.65 Å and 1 Au at 2.75 Å [anticuboctahedron]", "Zn3": "2 Au at 2.64 and 2.87 Å, 8 Zn at 2.64 to 3.10 Å and 2 Pt at 2.66 Å"}, "shortest_distances_of_other_pairs_Å": {"Pt–Au": 3.32}, "lowest_mixture_of_other_formulas": [{"formula": "AuZn3", "space_group": "Pm-3n", "share_of_atoms": 0.5, "formation_energy_eV_per_atom": -0.18, "structure_is_from": "the Materials Project"}, {"formula": "PtZn3", "space_group": "I4/mmm", "share_of_atoms": 0.5, "formation_energy_eV_per_atom": -0.441, "structure_is_from": "the Materials Project"}], "energy_above_that_mixture_meV_per_atom": 83}, "notes_on_the_results": {"notes": ["No lower state came from starting with parallel spins."]}, "run_times": {"relaxation_and_ground_state": ["The learned potential PET-MAD, first guess at the structure, which DFT may not use (8 atoms): 17 s on 4 vCPUs (AMD EPYC).", "r²SCAN single point, 4 runs (8 atoms): from 10 s (75 k-points, spin-polarised) to 18 s (256 k-points, spin-polarised, light settings) on 4 vCPUs (AMD EPYC), summing to 53 s.", "r²SCAN single point (8 atoms, 864 k-points): 10 s on 16 vCPUs (AMD EPYC).", "r²SCAN relaxation, 2 runs (8 atoms): 14 s (320 k-points, 8 steps) and 21 s (864 k-points, 6 steps) on 16 vCPUs (AMD EPYC).", "r²SCAN single point with band energies (8 atoms, 384 k-points, bands at 524 k-points): 13 s on 16 vCPUs (AMD EPYC).", "r²SCAN single point with density of states (8 atoms, 147 k-points, 1,176-point k-mesh for the density of states): 13 s on 16 vCPUs (AMD EPYC).", "r²SCAN+SOC single point with density of states (8 atoms, 147 k-points, 1,176-point k-mesh for the density of states): 31 s on 16 vCPUs (AMD EPYC).", "Together these used 32 vCPU-minutes."]}}